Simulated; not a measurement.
{"formula": "Co2FeGe", "space_group": "Fm-3m", "property": "dilute substitutional solute", "of": {"solute": "Ga"}, "method": {"name": "r²SCAN supercell, relaxed in a fixed cell and corrected for its strain", "program": "dft", "known_error": "In pure non-magnetic metals, plain r²SCAN missed 22 measured heats of solution by 0.13 eV on average and up to 0.5, 32 changes of volume by 0.6 Å³ and up to 3.8, with transition metals' the worst, and 18 bindings with a vacancy by 0.07 eV and up to 0.2, and all three heats at saturation were 0.3 to 0.7 eV too high; no compound was checked; no magnet was checked in this functional."}, "notes": ["One atom of Ga took the place of one of Ge or Fe or Co in a ferromagnetic supercell of 64 atoms that repeats every 9.9 Å, and the atoms were relaxed in the fixed cell. Each of three unlike sites was calculated.", "The remaining notes are on the crystal's structure and ground state.", "r²SCAN can give a metal moments that are too large, or that the real one lacks, and can choose the wrong order."], "values": {"replaces": "Ge", "heat_of_solution_from_its_element_eV": -0.82, "chemical_potential_of_the_replaced_atom_for_that_heat_from_its_element_eV": -0.39, "heat_of_solution_at_saturation_eV": -0.07, "change_of_volume_Å3_per_solute_atom": -1.1}, "structure": {"cell": {"a": 5.703}, "sites": [["Co", "8c", 0.25, 0.25, 0.25], ["Fe", "4a", 0, 0, 0], ["Ge", "4b", 0.5, 0.5, 0.5]], "relaxed_in": "r²SCAN", "starting_structure": "a calculated one from the Materials Project"}, "ground_state": {"method": "r²SCAN", "program": "dft", "energy_above_hull_meV_per_atom": 0, "magnetic_order": "ferromagnetic"}, "notes_on_the_results": {"notes": ["Its heat of solution on Ge is −0.82 eV, counted from α-Ga (space group Cmce), so dissolving it gives off heat. That is for the growth of the host that favours the solute most, with a chemical potential, counted from the element at 0 K, of −0.39 eV for Ge, in equilibrium with elemental Co and solid Fe₂Co₃Ge from Alexandria. The heat would be −0.11 eV on Fe and 1.81 eV on Co, in the growth that favours each. So those differences needn't be site preferences. The Ga prefers the site of Ge to that of Fe by 0.90 eV where the host is grown poorest in Ge, the site of Ge to that of Fe by 0.53 eV where it is poorest in Fe, and the site of Ge to that of Fe by 0.83 eV where it is poorest in Co. At saturation the heat on Ge is −0.07 eV, with chemical potentials, counted from the elements at 0 K, of −0.57 eV for Ga and −0.21 eV for Ge, in equilibrium with solid Fe₄Co₈GaGe₃ (structure by analogy). That heat depends on how stable solid Fe₄Co₈GaGe₃ really is, for which only a predicted structure was used. With little or no cost even then, it may dissolve far beyond the dilute limit, or form a compound that isn't listed.", "With the Ga on Ge, relaxing moves the nearest atoms: 8 Co by 0.01 Å outwards; 6 Fe by 0.02 Å inwards. The Ga stays on the site, and as nearest neighbours has 8 Co at 2.48 Å and 6 Fe at 2.84 Å. By the cell's stress and the host's bulk modulus, each atom of Ga would shrink the crystal by 1.1 Å³, or 10% of a mean atom's volume. The Ga has next to no moment. It changes the crystal's net moment by −1.00 μB.", "On Fe the Ga would change the volume by +0.0 Å³, and has 8 Co at 2.49 Å and 6 Ge at 2.87 Å. On Co it would change the volume by +7.6 Å³, and has 4 Fe at 2.50 Å, 4 Ge at 2.58 Å and 6 Co at 2.83 Å.", "No site between the atoms was calculated. Each cell was relaxed again after the Ga had been pushed 0.3 Å off its place, so that no symmetry could hold it. That gained no more than 0.02 eV. A lower form may still have been missed. Zero-point motion and the entropy of vibrations are left out."]}, "run_times": {"this_property": ["Choice of a supercell: 4 s on 16 vCPUs (AMD EPYC).", "r²SCAN single point (4 atoms, 3,456 k-points, spin-polarised): 11 s on 4 vCPUs (AMD EPYC).", "r²SCAN single point, 2 runs (4 atoms, 3,456 k-points, spin-polarised): 10 s each on 4 vCPUs (AMD EPYC).", "r²SCAN single point, 3 runs (64 atoms, 6×6×6 k-mesh, spin-polarised): 69 s to 2.6 min each on 16 vCPUs (AMD EPYC), summing to 5.2 min.", "r²SCAN relaxation in a fixed cell, 9 runs (64 atoms, 3×3×3 k-mesh, spin-polarised): from 25 s (3 steps) to 5.0 min (5 steps) on 16 vCPUs (AMD EPYC), summing to 18 min.", "Together these used 6.2 vCPU-hours.", "Its runs, timed or not, include those on the perfect crystal, but not any shared ones behind its elements' energies and its competing phases."]}}